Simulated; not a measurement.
{"formula": "TiW7", "space_group": "Im-3m", "property": "optical response and colour of a metal", "method": {"name": "r²SCAN", "program": "dft", "known_error": "In our tests on 21 metals, its reflectance near 633 nm missed the measured one by 4 percentage points in the median, but by 19 to 28 in copper, TiN and AuAl₂, and in an earlier test by 38 in VN."}, "notes": ["The spectrum is that of independent particles, without local fields or spin–orbit coupling. The free electrons' damping isn't calculated, but taken as 0.1 eV. The transitions between bands are smeared by 0.1 eV, and their lifetimes, which would smooth peaks and dips, are left out.", "A reflectance is a flat surface's at normal incidence, and the colour is that of its mirror reflection in daylight. They and ε are means over polarisations. The film is free-standing and has that mean ε, and the sunlight is AM1.5G. The sphere is far smaller than the wavelength, and a value for a range is a mean over photon energy.", "The lowest plasmon is taken as the first energy at which ε₁ rises through zero with an ε₂ under 2, or under 5 if that zero is sharp. The strongest peak of energy loss can lie far higher. Over 8 eV ε₁ often grazes zero, so the plasmon can be many eV wide, and another zero could have counted. Its energy hasn't been tested against measurement."], "values": {"unscreened_plasma_energy_of_free_electrons_eV": 5.94, "lowest_plasmon_eV": 15.96, "interband_onset_eV": null, "reflectance_percent": {"450 nm": 53, "550 nm": 56, "633 nm": 60, "650 nm": 61}, "permittivity_at_633_nm": {"ε1": -3.3, "ε2": 26}, "interband_ε2": {"0.5 eV": 66, "0.75 eV": 36, "1 eV": 33, "1.25 eV": 33, "1.5 eV": 34, "2 eV": 25, "3 eV": 19, "5 eV": 19}, "plasmonic_quality_−ε1/ε2_at_633_nm": 0.13, "colour_CIELAB": {"L*": 80, "a*": 1, "b*": 4, "C*": 4}, "sunlight_absorbed_by_an_opaque_piece_percent": 37, "daylight_through_a_10_nm_film_percent": 19, "absorption_of_a_small_sphere_in_water_um2_per_um3": {"400 to 700 nm": 12, "700 to 1350 nm": 4.1}, "mean_interband_ε2_from_800_to_2500_nm": 36}, "structure": {"cell": {"a": 6.325}, "sites": [["Ti", "2a", 0, 0, 0], ["W", "6b", 0, 0.5, 0.5], ["W", "8c", 0.25, 0.25, 0.25]], "relaxed_in": "r²SCAN", "starting_structure": "an ordered model of a disordered alloy, made by putting other elements into a structure from the Materials Project or the Crystallography Open Database and relaxing it with the learned potential PET-OMat"}, "ground_state": {"method": "r²SCAN", "program": "dft", "energy_above_hull_meV_per_atom": 7, "magnetic_order": "none"}, "notes_on_the_results": {"notes": ["The mean ε₁ first rises through zero at 2.40 eV, but with an ε₂ of 21 that is too damped to count as a plasmon. The lowest zero that is sharp, or has little loss, is the plasmon at 15.96 eV.", "Up to 8 eV, the mean ε₂ of the transitions between bands has a local peak of 24 at 5.6 eV. It is already over 1 at 0.3 eV, the lowest energy that is looked at, so no onset is given. A clear window, in which it stays under 1 just above the plasmon, is looked for only where the plasmon lies under 5 eV.", "The absorption of a small sphere of it in water has no strong, clear peak between 0.5 and 5 eV, but rises to 28 μm² per μm³ by 5 eV. The sphere's plasmon needs ε₁ near −3.5 and a small ε₂.", "The remaining notes are on the crystal's structure and ground state.", "The crystal lies 7 meV per atom above another structure of this formula, one from OQMD in space group P4/mmm."]}, "run_times": {"this_property": ["r²SCAN single point with independent-particle optics (8 atoms, 8×8×8 k-mesh, 79 empty bands): 3.3 min on 4 vCPUs (AMD EPYC)."]}}